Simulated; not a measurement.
{"formula": "Ge3AsP2", "space_group": "C2/m", "property": "relaxed structure and formation energy", "method": {"name": "r²SCAN+rVV10", "program": "dft", "known_error": "On layered crystals in our tests, it missed measured formation enthalpies by 0.08 eV per atom and volumes by 1.9% on average. Its competing phases and elements may have used one too. Put on one zero, their energies agreed within 0.13 meV per atom in nine of ten, but about one magnetic run in fifty ended in another state."}, "notes": ["The hull is built from a list of measured and predicted phases of these elements, in the same method. Most of those were relaxed by a learned potential and then loosely by DFT, which in a few left the potential's cell as it was.", "A label such as Ge1 counts that element's sites, in the structure's order.", "Our list of phases has no other structure of this formula, so none was compared."], "caution": "Some of these results are doubtful; see the notes after them.", "values": {"formation_energy_eV_per_atom": -0.028, "energy_above_hull_meV_per_atom": 4, "cohesive_energy_eV_per_atom": 3.75, "band_gap_eV": 0.73, "gap_is_direct": false, "least_direct_gap_eV": 0.9, "density_g_per_cm3": 4.42, "volume_Å3_per_atom": 22.2, "magnetic_order": "none", "dimensions_of_bonding": 2, "is_polar": false, "nearest_neighbours_Å": {"Ge–P": 2.34, "Ge–As": 2.44}, "neighbours": {"Ge1": "1 P at 2.37 Å, 2 As at 2.44 Å and 1 Ge at 2.44 Å [GePAs₂, with angles of 98 and 116°]", "Ge2": "2 P at 2.35 Å, 1 As at 2.44 Å and 1 Ge at 2.45 Å [GeP₂As, with angles of 103 and 109°]", "Ge3": "3 P (1 at 2.34 and 2 at 2.36 Å) and 1 Ge at 2.45 Å [GeP₃, with angles of 102 and 109°]", "As": "3 Ge at 2.44 Å", "P1": "3 Ge (2 at 2.36 and 1 at 2.37 Å)", "P2": "3 Ge (1 at 2.34 and 2 at 2.35 Å)"}, "lowest_mixture_of_other_formulas": [{"formula": "GeP", "space_group": "C2/m", "share_of_atoms": 0.667, "formation_energy_eV_per_atom": -0.021, "structure_is_from": "the Materials Project"}, {"formula": "GeAs", "space_group": "C2/m", "share_of_atoms": 0.333, "formation_energy_eV_per_atom": -0.056, "structure_is_from": "the Materials Project"}], "energy_above_that_mixture_meV_per_atom": 4}, "structure": {"cell": {"a": 15.775, "b": 3.68, "c": 9.45, "beta": 103.79}, "sites": [["Ge", "4i", 0.069, 0, 0.0923], ["Ge", "4i", 0.2524, 0, 0.7077], ["Ge", "4i", 0.3708, 0, 0.5801], ["As", "4i", 0.3407, 0, 0.958], ["P", "4i", 0.0393, 0, 0.3271], ["P", "4i", 0.3435, 0, 0.3259]], "relaxed_in": "r²SCAN+rVV10", "before_relaxation": {"source": "a calculated one from the Open Quantum Materials Database", "space_group": "C2/m", "cell": {"a": 15.845, "b": 3.724, "c": 9.483, "beta": 102.7}, "sites": [["Ge", "4i", 0.0686, 0, 0.0945], ["Ge", "4i", 0.2524, 0, 0.7081], ["Ge", "4i", 0.3721, 0, 0.5768], ["As", "4i", 0.3399, 0, 0.9582], ["P", "4i", 0.0379, 0, 0.3319], ["P", "4i", 0.3437, 0, 0.3214]]}}, "notes_on_the_results": {"notes": ["DFT reaches this structure both by itself and after a learned potential has taken the relaxation's first steps. No distortion of lower symmetry was looked for, except any that an order of spins or orbitals brings, so the crystal may be unstable against one.", "Through its 2 As and 1 P, Ge1 shares corners with 6 Ge (Ge–As/P–Ge 92 to 98°). Through its 1 As and 2 P, Ge2 shares corners with 6 Ge (Ge–P/As–Ge 92 to 103°). Through its 3 P, Ge3 shares corners with 6 Ge (Ge–P–Ge 95 to 102°).", "The strongest bonds, judged by their lengths, form layers, and the shortest contact between those is As–P at 3.47 Å.", "The formation energy is relative to diamond Ge, grey As and black P (measured enthalpies usually start from red P or else from white P, which lies higher).", "No moments survive from a start with parallel spins.", "The band gap is indirect, from the zone-boundary point k = (1, 0, −0.5) to a point near k = (1, 0.47, −0.5). The least direct gap lies at the zone-boundary point k = (1, 0, −0.5). Here k is in the reciprocal axes of the conventional cell.", "At its size, the gap in r²SCAN+rVV10 is typically 20 to 40% too narrow, by our tests, and can be under half the real one."]}, "run_times": {"relaxation_and_ground_state": ["The learned potential PET-MAD, first guess at the structure, which DFT may not use (12 atoms): 19 s on 4 vCPUs (AMD EPYC).", "r²SCAN+rVV10 single point (12 atoms, 60 k-points, spin-polarised): 8 s on 16 vCPUs (AMD EPYC).", "r²SCAN+rVV10 single point (12 atoms, 36 k-points, spin-polarised): 18 s on 4 vCPUs (AMD EPYC).", "r²SCAN+rVV10 relaxation, 5 runs (12 atoms): from 8 s (36 k-points, 5 steps) to 14 s (60 k-points, 10 steps) on 16 vCPUs (AMD EPYC), summing to 58 s.", "r²SCAN+rVV10 single point with band energies, 2 runs (12 atoms, 108 k-points): 8 s (bands at 52 k-points) and 12 s (bands at 139 k-points) on 16 vCPUs (AMD EPYC).", "Together these used 25 vCPU-minutes."]}}